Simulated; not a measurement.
{"film": "amorphous In–Ga oxide (In:Ga = 1:2)", "defect": "an oxygen vacancy", "method": "Plane-wave PAW DFT in VASP 6.6.1, with the potentials In_d, Ga_d_GW, Zn, O and H, at 450 eV, in a periodic amorphous cell of about 72 metal atoms, made self-consistent at the one k-point (¼, ¼, ¼). Each run begins with a rough one in PBEsol, which in a charged cell gives a BRMIX warning, as it starts from neutral atoms. Every run is a single point at a structure that r²SCAN relaxed in our DFT code, in a cell that a learned potential had quenched. A defect's structure is a minimum from a search about one site. It needn't be the lowest there, nor its charge the stable one. The cell has one defect for about 100 O, and a uniform background cancels any charge. Its O are matched to the perfect film's by the least movement, which also names any vacant site, and a distance from the defect is from the nearest of that site and its H. The O K edge is the absorption of X-rays by one O's 1s electron, in the dipole approximation, as the mean of three polarisations. The cell is made self-consistent, without spin, with a whole 1s electron or half of one taken from that O and from the cell, in the meta-GGA r²SCAN or LAK. With that density held, the empty levels are found at four special k-points. A line's energy is its level, plus the cost in total energy of the whole hole in the same functional, plus one constant for each method, which puts crystalline ZnO's highest peak at 537.6 eV, the median of seven published spectra, which span 1.1 eV. Lines are Gaussians, 1 eV wide at half height, and there are no vibrations or excitations of a second electron. Everything is for 528 to 548 eV. The edge is where the cross-section first reaches 0.25 Mb, the mean energy is weighted by it, and a peak is a maximum that stands out by 3% of the highest. An initial-state shift is the depth of r²SCAN's 1s level with no hole, less the mean in the perfect cell. For that, the levels of the half of the atoms that lie furthest from the defect are aligned with the perfect cell's. The O is the hydroxyl's, or at a vacancy the one within 4 Å whose level the vacancy changes most, up or down. It's compared with the O at the same site of the perfect film. A film's spectrum would be the mean over all its O. In, Ga and Zn count as bonded to O within 2.65, 2.35 and 2.5 Å, and to H within 2.45, 2.2 and 2.25, and H to O within 1.3. Sites with no such form, which can be most of them, give no value. Two sites that lead to one form count once, and a quantity is over those that have it in all its methods.", "film's_making": "The film is modelled by 8 cubic, periodic and stoichiometric cells of 180 atoms, with no surface and no hydrogen of their own. A learned potential cooled each from a melt, at 10 K/ps from 1,900 to 700 K, at no pressure. r²SCAN relaxed the cells to zero pressure, though a cube keeps a shear stress of about 1 GPa, and aged them: it put a vacancy (neutral, and +2) or a proton at each O, or a hydride beside each metal atom, relaxed, undid that and relaxed again, and kept any form that was over 0.04 eV lower with no O–O or metal–metal bond. A wider search can still find lower ones. A sputtered or ALD film isn't made so, and its structure may differ.", "known_errors": "At three sites in r²SCAN with a whole hole, a 3×3×3 mesh in place of the four k-points changed the cross-section by 1% on average, and moved the edge and peaks by at most 0.1 eV, though a faint peak can come or go. No larger cell was tried, and no second code has repeated a spectrum.", "lab_check": "Six measured peaks of crystalline β-Ga₂O₃, In₂O₃ and Mg(OH)₂ were compared with our nearest ones. On the scale that we had fixed beforehand, from the highest peaks of ZnO and MgO, r²SCAN's with a whole hole were 1.0 eV off on average, or 30% of the peaks' spacing, which misses our bar of 15%. That matched different peaks of MgO, so after seeing the spectra we set the scale here on ZnO alone. On it the miss is 0.5 eV (15%) with a whole hole in either functional, which is no fresh test. Half a hole does as well on the oxides, but gives no separate first peak in the hydroxide. The heights weren't checked, and we found no measured spectrum of a film like these or of a defect.", "summary_of": "O K edges", "density_g/cm³": 5.82, "cells": 8, "the change from the perfect film in the edge of the most changed O within 4 Å at charge +2, in eV": {"values": 37, "how_many_of_those_are_of_a_form_that": {"leaves a lasting rearrangement of the film": 16, "lies over another that a wider search found at its site": 12}, "mean": {"r²SCAN, whole hole": -0.02, "r²SCAN, half a hole": -0.03, "LAK, whole hole": -0.06}, "standard_deviation": {"r²SCAN, half a hole": 0.52, "LAK, whole hole": 0.57}, "least": {"r²SCAN, whole hole": -1.62, "r²SCAN, half a hole": -1.49, "LAK, whole hole": -1.85}, "most": {"r²SCAN, whole hole": 0.82, "r²SCAN, half a hole": 0.81, "LAK, whole hole": 0.81}, "mean_by_the_atom's_neighbours,_or_for_a_hydroxyl's_H_by_its_O's": {"Ga3 (8 values)": {"r²SCAN, whole hole": 0.22, "r²SCAN, half a hole": 0.24, "LAK, whole hole": 0.2}, "In2Ga (5 values)": {"r²SCAN, whole hole": -0.49, "r²SCAN, half a hole": -0.35, "LAK, whole hole": -0.6}, "In2Ga2 (6 values)": {"r²SCAN, whole hole": 0.25, "r²SCAN, half a hole": 0.14, "LAK, whole hole": 0.24}, "InGa2 (16 values)": {"r²SCAN, whole hole": 0.0, "r²SCAN, half a hole": -0.03, "LAK, whole hole": -0.05}}}, "the change from the perfect film in the edge of the most changed O within 4 Å at charge 0, in eV": {"values": 33, "how_many_of_those_are_of_a_form_that": {"leaves a lasting rearrangement of the film": 4, "is shallow in r²SCAN, and may ionise in a larger cell": 1}, "mean": {"r²SCAN, whole hole": -0.26, "r²SCAN, half a hole": -0.32, "LAK, whole hole": -0.27}, "standard_deviation": {"r²SCAN, whole hole": 0.36, "r²SCAN, half a hole": 0.36, "LAK, whole hole": 0.36}, "least": {"r²SCAN, whole hole": -0.85, "r²SCAN, half a hole": -0.91, "LAK, whole hole": -0.86}, "most": {"r²SCAN, whole hole": 0.63, "r²SCAN, half a hole": 0.63, "LAK, whole hole": 0.55}, "mean_by_the_atom's_neighbours,_or_for_a_hydroxyl's_H_by_its_O's": {"Ga3 (4 values)": {"r²SCAN, whole hole": -0.14, "r²SCAN, half a hole": -0.42, "LAK, whole hole": -0.16}, "In2Ga (9 values)": {"r²SCAN, whole hole": -0.39, "r²SCAN, half a hole": -0.37, "LAK, whole hole": -0.38}, "In2Ga2 (3 values)": {"r²SCAN, whole hole": -0.01, "r²SCAN, half a hole": -0.04, "LAK, whole hole": -0.04}, "InGa2 (14 values)": {"r²SCAN, whole hole": -0.2, "r²SCAN, half a hole": -0.28, "LAK, whole hole": -0.21}}}, "the change from the perfect film in the mean energy of the most changed O within 4 Å at charge +2, in eV": {"values": 37, "how_many_of_those_are_of_a_form_that": {"leaves a lasting rearrangement of the film": 16, "lies over another that a wider search found at its site": 12}, "mean": {"r²SCAN, whole hole": -0.11, "r²SCAN, half a hole": -0.15, "LAK, whole hole": -0.13}, "standard_deviation": {"r²SCAN, whole hole": 0.33, "r²SCAN, half a hole": 0.34, "LAK, whole hole": 0.33}, "least": {"r²SCAN, whole hole": -0.91, "r²SCAN, half a hole": -1.04, "LAK, whole hole": -0.94}, "most": {"r²SCAN, whole hole": 0.67, "r²SCAN, half a hole": 0.6, "LAK, whole hole": 0.61}, "mean_by_the_atom's_neighbours,_or_for_a_hydroxyl's_H_by_its_O's": {"Ga3 (8 values)": {"r²SCAN, whole hole": 0.03, "r²SCAN, half a hole": 0.04, "LAK, whole hole": 0.01}, "In2Ga (5 values)": {"r²SCAN, whole hole": 0.04, "r²SCAN, half a hole": 0.0, "LAK, whole hole": 0.02}, "In2Ga2 (6 values)": {"r²SCAN, whole hole": -0.23, "r²SCAN, half a hole": -0.3, "LAK, whole hole": -0.24}, "InGa2 (16 values)": {"r²SCAN, whole hole": -0.13, "r²SCAN, half a hole": -0.17, "LAK, whole hole": -0.15}}}, "the change from the perfect film in the mean energy of the most changed O within 4 Å at charge 0, in eV": {"values": 33, "how_many_of_those_are_of_a_form_that": {"leaves a lasting rearrangement of the film": 4, "is shallow in r²SCAN, and may ionise in a larger cell": 1}, "mean": {"r²SCAN, whole hole": -0.04, "r²SCAN, half a hole": -0.11, "LAK, whole hole": -0.05}, "standard_deviation": {"r²SCAN, whole hole": 0.24, "r²SCAN, half a hole": 0.27, "LAK, whole hole": 0.24}, "least": {"r²SCAN, whole hole": -0.5, "r²SCAN, half a hole": -0.81}, "most": {"r²SCAN, whole hole": 0.45, "r²SCAN, half a hole": 0.49, "LAK, whole hole": 0.44}, "mean_by_the_atom's_neighbours,_or_for_a_hydroxyl's_H_by_its_O's": {"Ga3 (4 values)": {"r²SCAN, whole hole": -0.04, "r²SCAN, half a hole": -0.13, "LAK, whole hole": -0.05}, "In2Ga (9 values)": {"r²SCAN, whole hole": 0.08, "r²SCAN, half a hole": 0.04, "LAK, whole hole": 0.08}, "In2Ga2 (3 values)": {"r²SCAN, whole hole": -0.25, "r²SCAN, half a hole": -0.35, "LAK, whole hole": -0.26}, "InGa2 (14 values)": {"r²SCAN, whole hole": -0.06, "r²SCAN, half a hole": -0.12, "LAK, whole hole": -0.06}}}, "the edge of the most changed O within 4 Å at charge +2, in eV": {"values": 37, "how_many_of_those_are_of_a_form_that": {"leaves a lasting rearrangement of the film": 16, "lies over another that a wider search found at its site": 12}, "mean": {"r²SCAN, whole hole": 532.25, "r²SCAN, half a hole": 532.24, "LAK, whole hole": 532.18}, "standard_deviation": {"r²SCAN, whole hole": 0.59, "r²SCAN, half a hole": 0.61, "LAK, whole hole": 0.63}, "least": {"r²SCAN, whole hole": 530.62, "r²SCAN, half a hole": 530.62, "LAK, whole hole": 530.35}, "most": {"r²SCAN, whole hole": 533.22, "r²SCAN, half a hole": 533.34, "LAK, whole hole": 533.2}, "mean_by_the_atom's_neighbours,_or_for_a_hydroxyl's_H_by_its_O's": {"Ga3 (8 values)": {"r²SCAN, whole hole": 532.83, "r²SCAN, half a hole": 532.97, "LAK, whole hole": 532.77}, "In2Ga (5 values)": {"r²SCAN, whole hole": 531.28, "r²SCAN, half a hole": 531.32, "LAK, whole hole": 531.13}, "In2Ga2 (6 values)": {"r²SCAN, whole hole": 532.3, "r²SCAN, half a hole": 532.12, "LAK, whole hole": 532.25}, "InGa2 (16 values)": {"r²SCAN, whole hole": 532.28, "r²SCAN, half a hole": 532.25, "LAK, whole hole": 532.22}}}, "the edge of the most changed O within 4 Å at charge 0, in eV": {"values": 33, "how_many_of_those_are_of_a_form_that": {"leaves a lasting rearrangement of the film": 4, "is shallow in r²SCAN, and may ionise in a larger cell": 1}, "mean": {"r²SCAN, whole hole": 531.94, "r²SCAN, half a hole": 531.88, "LAK, whole hole": 531.89}, "standard_deviation": {"r²SCAN, whole hole": 0.6, "r²SCAN, half a hole": 0.62, "LAK, whole hole": 0.62}, "least": {"r²SCAN, whole hole": 530.2, "r²SCAN, half a hole": 530.24, "LAK, whole hole": 530.07}, "most": {"r²SCAN, whole hole": 532.85, "r²SCAN, half a hole": 532.93, "LAK, whole hole": 532.77}, "mean_by_the_atom's_neighbours,_or_for_a_hydroxyl's_H_by_its_O's": {"Ga3 (4 values)": {"r²SCAN, whole hole": 532.65, "r²SCAN, half a hole": 532.69, "LAK, whole hole": 532.61}, "In2Ga (9 values)": {"r²SCAN, whole hole": 531.6, "r²SCAN, half a hole": 531.53, "LAK, whole hole": 531.56}, "In2Ga2 (3 values)": {"r²SCAN, whole hole": 531.71, "r²SCAN, half a hole": 531.55, "LAK, whole hole": 531.63}, "InGa2 (14 values)": {"r²SCAN, whole hole": 532.21, "r²SCAN, half a hole": 532.15, "LAK, whole hole": 532.17}}}, "the mean energy of the most changed O within 4 Å at charge +2, in eV": {"values": 37, "how_many_of_those_are_of_a_form_that": {"leaves a lasting rearrangement of the film": 16, "lies over another that a wider search found at its site": 12}, "mean": {"r²SCAN, whole hole": 538.63, "r²SCAN, half a hole": 538.96, "LAK, whole hole": 538.6}, "standard_deviation": {"r²SCAN, whole hole": 0.28, "r²SCAN, half a hole": 0.34, "LAK, whole hole": 0.29}, "least": {"r²SCAN, whole hole": 538.05, "r²SCAN, half a hole": 538.24, "LAK, whole hole": 538.03}, "most": {"r²SCAN, half a hole": 539.52, "LAK, whole hole": 539.15}, "mean_by_the_atom's_neighbours,_or_for_a_hydroxyl's_H_by_its_O's": {"Ga3 (8 values)": {"r²SCAN, whole hole": 538.88, "r²SCAN, half a hole": 539.32, "LAK, whole hole": 538.85}, "In2Ga (5 values)": {"r²SCAN, whole hole": 538.45, "r²SCAN, half a hole": 538.66, "LAK, whole hole": 538.4}, "In2Ga2 (6 values)": {"r²SCAN, whole hole": 538.67, "r²SCAN, half a hole": 538.95, "LAK, whole hole": 538.65}, "InGa2 (16 values)": {"r²SCAN, whole hole": 538.59, "r²SCAN, half a hole": 538.92, "LAK, whole hole": 538.56}}}, "the mean energy of the most changed O within 4 Å at charge 0, in eV": {"values": 33, "how_many_of_those_are_of_a_form_that": {"leaves a lasting rearrangement of the film": 4, "is shallow in r²SCAN, and may ionise in a larger cell": 1}, "mean": {"r²SCAN, whole hole": 538.65, "r²SCAN, half a hole": 538.92, "LAK, whole hole": 538.63}, "standard_deviation": {"r²SCAN, whole hole": 0.29, "r²SCAN, half a hole": 0.35, "LAK, whole hole": 0.3}, "least": {"r²SCAN, whole hole": 538.18, "LAK, whole hole": 538.12}, "mean_by_the_atom's_neighbours,_or_for_a_hydroxyl's_H_by_its_O's": {"Ga3 (4 values)": {"r²SCAN, whole hole": 538.88, "r²SCAN, half a hole": 539.28, "LAK, whole hole": 538.84}, "In2Ga (9 values)": {"r²SCAN, whole hole": 538.49, "r²SCAN, half a hole": 538.73, "LAK, whole hole": 538.47}, "In2Ga2 (3 values)": {"r²SCAN, whole hole": 538.55, "r²SCAN, half a hole": 538.66, "LAK, whole hole": 538.54}, "InGa2 (14 values)": {"r²SCAN, whole hole": 538.77, "r²SCAN, half a hole": 539.08, "LAK, whole hole": 538.75}}}}